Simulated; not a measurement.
{"formula": "Ti3Ag2In3", "space_group": "Immm", "property": "relaxed structure and formation energy", "method": {"name": "r²SCAN", "program": "dft", "known_error": "On alloys and other crystals with few anions or none in our tests, it missed measured formation enthalpies by 0.05 eV per atom and volumes by 1.5% on average. Its competing phases and elements may have used any of our builds. Put on one zero, their energies agreed within 0.13 meV per atom in nine of ten, but about one magnetic run in fifty ended in another state."}, "notes": ["A learned potential took the relaxation's first steps, and DFT finished it. No distortion of lower symmetry was looked for, except any that an order of spins or orbitals brings, so the crystal may be unstable against one.", "The hull is built from a list of measured and predicted phases of these elements, in the same method. Most of those were relaxed by a learned potential and then loosely by DFT, which in a few left the potential's cell as it was.", "In our tests the cohesive energies of 22 transition metals missed by 0.4 eV per atom on average, and a compound carries its elements' errors in proportion.", "The states at the Fermi level are averaged over about 0.1 eV.", "A label such as Ti1 counts that element's sites, in the structure's order.", "The formation energy is relative to ω-Ti (lower in r²SCAN than its usual form), fcc Ag and tetragonal In.", "Our list of phases has no other structure of this formula, so none was compared.", "r²SCAN can give a metal moments that are too large, or that the real one lacks, and can choose the wrong order."], "values": {"formation_energy_eV_per_atom": -0.151, "energy_above_hull_meV_per_atom": 46, "cohesive_energy_eV_per_atom": 3.52, "band_gap_eV": 0.0, "states_at_fermi_level_per_eV_per_atom": 0.44, "unenhanced_sommerfeld_coefficient_mJ_per_K2_per_mol_of_atoms": 1.04, "density_g_per_cm3": 7.84, "volume_Å3_per_atom": 18.63, "magnetic_order": "antiferromagnetic", "kind_of_order_is_decided_in_this_method": true, "net_moment_μB_per_formula_unit": 0.0, "dimensions_of_bonding": 3, "is_polar": false, "nearest_neighbours_Å": {"Ag–In": 2.87, "Ti–Ag": 2.91, "Ti–Ti": 2.92, "Ti–In": 2.96}, "neighbours": {"Ti1": "4 Ti at 2.92 Å and 8 In at 3.04 Å [cuboctahedron]", "Ti2": "4 Ag (2 at 2.91 and 2 at 2.99 Å), 2 Ti at 2.92 Å and 6 In (2 at 2.96 and 4 at 3.05 Å) [cuboctahedron]", "Ag": "4 In at 2.87 Å, 4 Ti (2 at 2.91 and 2 at 2.99 Å) and 4 Ag at 3.04 Å [cuboctahedron]", "In1": "8 Ti (4 at 2.96 and 4 at 3.04 Å) and 4 In at 3.01 Å [cuboctahedron]", "In2": "4 Ag at 2.87 Å, 2 In at 3.01 Å and 6 Ti (2 at 3.04 and 4 at 3.05 Å) [cuboctahedron]"}, "lowest_mixture_of_other_formulas": [{"formula": "TiIn", "space_group": "P4/mmm", "share_of_atoms": 0.75, "formation_energy_eV_per_atom": -0.263, "structure_is_from": "the Materials Project"}, {"formula": "Ag", "share_of_atoms": 0.25}], "energy_above_that_mixture_meV_per_atom": 46}, "structure": {"cell": {"a": 4.254, "b": 4.354, "c": 16.097}, "sites": [["Ti", "2a", 0, 0, 0], ["Ti", "4j", 0.5, 0, 0.1246], ["Ag", "4i", 0, 0, 0.2481], ["In", "2c", 0.5, 0.5, 0], ["In", "4j", 0.5, 0, 0.3678]], "relaxed_in": "r²SCAN", "before_relaxation": {"source": "a calculated one from the Alexandria database", "space_group": "Immm", "cell": {"a": 4.276, "b": 4.331, "c": 16.261}, "sites": [["Ti", "2a", 0, 0, 0], ["Ti", "4j", 0.5, 0, 0.1251], ["Ag", "4i", 0, 0, 0.2486], ["In", "2c", 0.5, 0.5, 0], ["In", "4j", 0.5, 0, 0.3686]]}}, "run_times": {"relaxation_and_ground_state": ["The learned potential PET-MAD, first guess at the structure, which DFT may not use (8 atoms): 12 s on 4 vCPUs (AMD EPYC).", "r²SCAN single point, 6 runs (8 atoms): from 9 s (243 k-points, light settings) to 25 s (243 k-points, spin-polarised, light settings) on 4 vCPUs (AMD EPYC), summing to 1.8 min.", "r²SCAN single point, 10 runs (spin-polarised): from 16 s to 55 s (both of those: 16 atoms, 144 k-points, light settings) on 16 vCPUs (AMD EPYC), summing to 4.3 min.", "r²SCAN relaxation, 2 runs (spin-polarised, 5 steps): 20 s (8 atoms, 243 k-points) and 44 s (16 atoms, 135 k-points) on 16 vCPUs (AMD EPYC).", "r²SCAN single point with band energies (16 atoms, 288 k-points, bands at 233 k-points, spin-polarised): 74 s on 16 vCPUs (AMD EPYC).", "Together these used 1.9 vCPU-hours."]}}